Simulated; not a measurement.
{"formula": "SrSc4Mg5", "space_group": "P4/mmm", "property": "relaxed structure and formation energy", "method": {"name": "r²SCAN", "program": "dft", "known_error": "On alloys and other crystals with few anions or none in our tests, it missed measured formation enthalpies by 0.05 eV per atom and volumes by 1.5% on average. Its competing phases and elements may have used any of our builds. Put on one zero, their energies agreed within 0.13 meV per atom in nine of ten, but about one magnetic run in fifty ended in another state."}, "notes": ["A learned potential took the relaxation's first steps, and DFT finished it. No distortion of lower symmetry was looked for, except any that an order of spins or orbitals brings, so the crystal may be unstable against one.", "The hull is built from a list of measured and predicted phases of these elements, in the same method. Most of those were relaxed by a learned potential and then loosely by DFT, which in a few left the potential's cell as it was.", "In our tests the cohesive energies of 22 transition metals missed by 0.4 eV per atom on average, and a compound carries its elements' errors in proportion.", "The states at the Fermi level are averaged over about 0.1 eV.", "A label such as Sc1 counts that element's sites, in the structure's order.", "The formation energy is relative to fcc Sr (ferromagnetic in r²SCAN, unlike the real metal; the moments lower that metal by about 8 meV per Sr atom), hcp Sc (ferromagnetic in r²SCAN, unlike the real metal; the moments lower that metal by about 40 meV per Sc atom) and hcp Mg.", "Our list of phases has no other structure of this formula, so none was compared."], "caution": "Some of these results are doubtful; see the notes after them.", "values": {"formation_energy_eV_per_atom": -0.017, "energy_above_hull_meV_per_atom": 42, "cohesive_energy_eV_per_atom": 2.66, "band_gap_eV": 0.0, "states_at_fermi_level_per_eV_per_atom": 0.88, "unenhanced_sommerfeld_coefficient_mJ_per_K2_per_mol_of_atoms": 2.07, "density_g_per_cm3": 2.53, "volume_Å3_per_atom": 25.58, "magnetic_order": "ferrimagnetic", "kind_of_order_is_decided_in_this_method": false, "net_moment_μB_per_formula_unit": 0.47, "dimensions_of_bonding": 3, "is_polar": false, "nearest_neighbours_Å": {"Sc–Mg": 3.13, "Sr–Mg": 3.59}, "neighbours": {"Sr": "8 Mg at 3.59 Å and 4 Sr at 3.67 Å [cuboctahedron]", "Sc1": "8 Mg at 3.13 Å and 5 Sc (1 at 3.52 and 4 at 3.67 Å)", "Sc2": "8 Mg (4 at 3.13 and 4 at 3.14 Å) and 6 Sc (2 at 3.52 and 4 at 3.67 Å)", "Mg1": "8 Sc at 3.13 Å and 6 Mg (2 at 3.53 and 4 at 3.67 Å)", "Mg2": "4 Sc at 3.13 Å, 5 Mg (1 at 3.51 and 4 at 3.67 Å) and 4 Sr at 3.59 Å", "Mg3": "8 Sc (4 at 3.13 and 4 at 3.14 Å) and 6 Mg (1 at 3.51, 1 at 3.53 and 4 at 3.67 Å)"}, "lowest_mixture_of_other_formulas": [{"formula": "Sc4Mg3", "space_group": "I4/mmm", "share_of_atoms": 0.7, "formation_energy_eV_per_atom": -0.036, "structure_is_from": "Alexandria"}, {"formula": "SrMg2", "space_group": "P6_3/mmc", "share_of_atoms": 0.3, "formation_energy_eV_per_atom": -0.111, "structure_is_from": "the Materials Project"}], "energy_above_that_mixture_meV_per_atom": 42}, "structure": {"cell": {"a": 3.666, "c": 19.027}, "sites": [["Sr", "1a", 0, 0, 0], ["Sc", "2g", 0, 0, 0.2228], ["Sc", "2g", 0, 0, 0.4076], ["Mg", "1d", 0.5, 0.5, 0.5], ["Mg", "2h", 0.5, 0.5, 0.1305], ["Mg", "2h", 0.5, 0.5, 0.3147]], "relaxed_in": "r²SCAN", "before_relaxation": {"source": "a calculated one from the Alexandria database", "space_group": "P4/mmm", "cell": {"a": 3.669, "c": 18.927}, "sites": [["Sr", "1a", 0, 0, 0], ["Sc", "2g", 0, 0, 0.2241], ["Sc", "2g", 0, 0, 0.4077], ["Mg", "1d", 0.5, 0.5, 0.5], ["Mg", "2h", 0.5, 0.5, 0.1306], ["Mg", "2h", 0.5, 0.5, 0.3154]]}}, "notes_on_the_results": {"notes": ["The magnetic order is undecided, since the lowest states are too close to rank with confidence. DFT often gives a metal weak moments that the real one lacks, so this one's may not be real."]}, "run_times": {"relaxation_and_ground_state": ["The learned potential PET-MAD, first guess at the structure, which DFT may not use (10 atoms): 10 s on 4 vCPUs (AMD EPYC).", "r²SCAN single point, 7 runs (10 atoms): from 9 s (128 k-points, light settings) to 47 s (128 k-points, spin-polarised, light settings) on 4 vCPUs (AMD EPYC), summing to 3.1 min.", "r²SCAN single point, 14 runs (spin-polarised): from 14 s to 1.7 min (both of those: 20 atoms, 98 k-points, light settings) on 16 vCPUs (AMD EPYC), summing to 8.1 min.", "r²SCAN relaxation (10 atoms, 144 k-points, spin-polarised, 4 steps): 18 s on 16 vCPUs (AMD EPYC).", "r²SCAN single point with band energies (20 atoms, 200 k-points, bands at 120 k-points, spin-polarised): 1.9 min on 16 vCPUs (AMD EPYC).", "Together these used 3.0 vCPU-hours."]}}